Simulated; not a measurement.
{"material": "amorphous As₂₈Ge₂₁Te₂₉Se₂₂", "nominal_atomic_percent": {"As": 28.0, "Ge": 21.0, "Se": 22.0, "Te": 29.0}, "how_its_cells_were_made": "A learned potential (a NEP) cooled 6 melts of about 100 atoms (starting temperature 1200 K) at 0.7 K/ps, under 0.3 GPa, and another, PET-MAD, annealed them. VASP, in r²SCAN+rVV10 without spin, then relaxed each glass's atoms and volume at 0 K. The melts were cooled under a load, which was chosen to bring six trial glasses near their measured densities. So fast a quench leaves more disorder than a real glass has, and the composition may really crystallise or unmix.", "cell": "Number 6 of 6. One cell's values scatter about the glass's.", "atoms_in_the_cell": {"As": 28, "Ge": 21, "Se": 22, "Te": 29}, "structure": {"method": "A learned potential's quench, last relaxed in r²SCAN+rVV10 by our DFT code.", "cubic_cell_side_angstrom": 14.509, "positions_angstrom": {"As": [[6.72, 2.44, 7.26], [2.29, 11.12, 12.16], [4.44, 14.32, 3.73], [14.01, 7.08, 3.18], [5.69, 3.59, 5.29], [6.09, 13.24, 2.22], [10.43, 4.46, 11.0], [7.7, 9.56, 12.4], [3.18, 3.19, 2.51], [10.73, 4.97, 5.58], [13.79, 12.88, 6.3], [8.87, 7.81, 13.79], [11.05, 2.18, 8.49], [3.77, 5.21, 7.63], [14.29, 9.56, 5.85], [11.63, 13.97, 5.8], [6.8, 4.58, 12.46], [9.23, 2.45, 10.16], [11.19, 14.2, 8.31], [2.28, 9.02, 8.87], [3.38, 12.37, 10.3], [12.5, 1.74, 5.43], [6.53, 14.13, 11.34], [3.23, 0.77, 1.75], [8.56, 5.95, 11.37], [3.6, 5.97, 0.59], [12.92, 7.6, 5.37], [3.09, 10.78, 5.4]], "Ge": [[7.41, 6.34, 9.23], [9.95, 9.75, 6.62], [13.62, 2.43, 10.0], [9.17, 11.4, 13.15], [4.21, 7.53, 8.34], [1.88, 4.95, 9.19], [13.9, 10.91, 14.26], [14.07, 7.47, 11.49], [10.36, 3.82, 13.43], [9.83, 10.71, 0.9], [6.75, 13.37, 7.71], [7.66, 12.33, 3.93], [10.94, 9.74, 10.36], [5.44, 10.3, 5.94], [6.8, 6.45, 14.09], [3.23, 12.19, 3.36], [8.99, 7.33, 7.48], [1.14, 4.54, 12.78], [5.59, 3.17, 1.88], [12.66, 3.49, 1.59], [0.94, 11.68, 2.55]], "Se": [[10.26, 2.56, 6.09], [11.64, 7.65, 11.3], [5.35, 12.08, 11.69], [8.17, 13.59, 9.62], [5.99, 11.16, 8.09], [5.37, 7.94, 6.3], [13.67, 4.89, 11.6], [7.28, 10.05, 4.46], [2.98, 4.87, 11.31], [4.73, 11.3, 1.72], [8.24, 9.0, 1.34], [8.57, 9.42, 10.18], [11.07, 11.7, 11.77], [5.11, 0.63, 7.54], [0.86, 3.02, 8.34], [2.89, 8.98, 11.2], [5.63, 7.6, 10.23], [8.32, 13.6, 5.93], [10.84, 8.58, 4.66], [8.11, 2.93, 13.61], [1.35, 2.43, 13.86], [13.63, 11.12, 4.11]], "Te": [[14.15, 4.49, 3.54], [2.68, 12.87, 6.97], [1.14, 14.43, 5.26], [12.04, 9.35, 0.66], [12.11, 1.93, 13.78], [6.96, 1.92, 3.71], [14.06, 13.22, 0.97], [1.43, 9.72, 0.88], [3.84, 6.47, 3.13], [7.97, 13.65, 13.51], [11.9, 1.36, 2.95], [14.25, 11.26, 11.68], [3.15, 2.83, 5.08], [7.01, 5.36, 1.92], [13.77, 14.21, 8.86], [4.76, 8.04, 13.99], [10.03, 12.45, 2.81], [11.15, 5.81, 8.04], [1.05, 6.33, 0.12], [0.39, 7.14, 8.73], [2.83, 0.44, 10.47], [10.81, 0.7, 11.3], [8.24, 5.73, 5.5], [5.09, 1.41, 0.02], [5.69, 4.06, 9.08], [10.99, 5.42, 0.9], [12.27, 10.06, 8.07], [1.68, 7.87, 4.46], [0.56, 0.8, 12.04]]}}, "density": {"method": "The volume that VASP's r²SCAN+rVV10 gave after the learned potential's quench.", "known_error": "It was about 4% under the measured density in 32 chalcogenide glasses and films.", "g_per_cm3": 4.93}, "thermal_conductivity": {"method": "Calculated by the harmonic theory of Allen and Feldman, in r²SCAN+rVV10 without spin, by our plane-wave PAW DFT code. That relaxed the cell's atoms again at its volume, to 0.003 eV/Å, and found its force constants by perturbation theory, at 300 eV and Γ. They were interpolated to 4×4×4 wavevectors, with the long-ranged forces of the Born charges. A mode's diffusivity sums its couplings to the others by the heat flux, and we gave that sum's delta function a Gaussian's standard deviation of 0.36 meV, which is four spacings of the lower half of the modes. The modes have Bose–Einstein statistics, and the structure is frozen at every temperature. Anharmonicity, the long free paths of sound waves, any electrons' heat and a film's interfaces are left out.", "known_error": "It usually reads low, and it failed its check on changes. For about 35 chalcogenide glasses and films at room temperature, it gave a median of about 0.75 of the measured value, and 0.6 to 1.15 for eight in ten. Most bulk selenides read about 0.7, as did Ge₂Sb₂Te₅, the best-measured film, while one laboratory's films and two Te-rich glasses mostly read high. It followed the changes among bulk Ge–Ga–Se glasses, but among like tellurides it did worse than assuming none. Other temperatures are unchecked, and many such glasses soften or crystallise below 600 K.", "at_300_k_w_per_m_k": 0.152, "along_x_y_and_z_at_300_k_w_per_m_k": [0.155, 0.14, 0.16], "by_temperature_w_per_m_k": {"100 K": 0.14, "150 K": 0.147, "200 K": 0.15, "250 K": 0.151, "300 K": 0.152, "400 K": 0.153, "500 K": 0.153, "600 K": 0.153}}, "dielectric_response": {"method": "Perturbation theory in r²SCAN+rVV10 by our DFT code, on one shifted k-point, with the ions' part from the harmonic modes at Γ. One soft mode can dominate that part in a cell.", "known_error": "These weren't checked against measurements, and defect levels in a quenched cell's gap can inflate them. In 99 chalcogenide cells the electronic constant was a median 6% above that of a method in VASP, and the static one 9%. In this cell, the program warned that the k-points may be too few for this response.", "electronic_dielectric_constant": 13.1, "static_dielectric_constant": 35.1, "mean_born_charges_e": {"As": 0.56, "Ge": 2.11, "Se": -1.57, "Te": -0.88}}, "run_times": ["r²SCAN+rVV10 relaxation, perturbation theory with a field and Allen–Feldman sums in our DFT code (100 atoms): 1,349 s on 16 vCPUs (AMD EPYC)."]}